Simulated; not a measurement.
{"formula": "ZrMnRhIr", "space_group": "F-43m", "property": "relaxed structure and formation energy", "method": {"name": "r²SCAN", "program": "dft", "known_error": "On magnetic metals in our tests, it missed measured formation enthalpies by 0.08 eV per atom and volumes by 2% on average. Its competing phases and elements may have used any of our builds. Put on one zero, their energies agreed within 0.13 meV per atom in nine of ten, but about one magnetic run in fifty ended in another state."}, "notes": ["A learned potential took the relaxation's first steps, and DFT finished it. No distortion of lower symmetry was looked for, except any that an order of spins or orbitals brings, so the crystal may be unstable against one.", "The values with spin–orbit coupling rest on a further run, with no atom moved and the spins started along c. All the others leave it out.", "The hull is built from a list of measured and predicted phases of these elements, in the same method. Most of those were relaxed by a learned potential and then loosely by DFT, which in a few left the potential's cell as it was.", "In our tests the cohesive energies of 22 transition metals missed by 0.4 eV per atom on average, and a compound carries its elements' errors in proportion.", "The states at the Fermi level are averaged over about 0.1 eV.", "Our list of phases has no other structure of this formula, so none was compared.", "r²SCAN can give a metal moments that are too large, or that the real one lacks, and can choose the wrong order."], "values": {"formation_energy_eV_per_atom": -0.766, "energy_above_hull_meV_per_atom": 5, "cohesive_energy_eV_per_atom": 6.14, "band_gap_eV": 0.0, "states_at_fermi_level_per_eV_per_atom": 0.26, "unenhanced_sommerfeld_coefficient_mJ_per_K2_per_mol_of_atoms": 0.61, "density_g_per_cm3": 11.43, "volume_Å3_per_atom": 16.03, "magnetic_order": "ferromagnetic", "kind_of_order_is_decided_in_this_method": true, "net_moment_μB_per_formula_unit": 5.02, "formation_energy_with_spin_orbit_eV_per_atom": -0.757, "band_gap_with_spin_orbit_eV": 0.0, "states_at_fermi_level_with_spin_orbit_per_eV_per_atom": 0.26, "dimensions_of_bonding": 3, "is_polar": false, "nearest_neighbours_Å": {"Mn–Ir": 2.75, "Zr–Rh": 2.75}, "neighbours": {"Zr": "4 Rh at 2.75 Å, 4 Ir at 2.75 Å and 6 Mn at 3.18 Å", "Mn": "4 Ir at 2.75 Å, 4 Rh at 2.75 Å and 6 Zr at 3.18 Å", "Rh": "4 Zr at 2.75 Å, 4 Mn at 2.75 Å and 6 Ir at 3.18 Å", "Ir": "4 Mn at 2.75 Å, 4 Zr at 2.75 Å and 6 Rh at 3.18 Å"}, "lowest_mixture_of_other_formulas": [{"formula": "ZrMnIr2", "space_group": "P4/mmm", "share_of_atoms": 0.5, "formation_energy_eV_per_atom": -0.777, "structure_is_from": "our own calculations"}, {"formula": "ZrMnRh2", "space_group": "Fm-3m", "share_of_atoms": 0.5, "formation_energy_eV_per_atom": -0.766, "structure_is_from": "the Materials Project"}], "energy_above_that_mixture_meV_per_atom": 5}, "structure": {"cell": {"a": 6.353}, "sites": [["Zr", "4a", 0, 0, 0], ["Mn", "4b", 0.5, 0.5, 0.5], ["Rh", "4c", 0.25, 0.25, 0.25], ["Ir", "4d", 0.75, 0.75, 0.75]], "relaxed_in": "r²SCAN", "before_relaxation": {"source": "a calculated one from the Alexandria database", "space_group": "F-43m", "cell": {"a": 6.385}, "sites": [["Zr", "4a", 0, 0, 0], ["Mn", "4b", 0.5, 0.5, 0.5], ["Rh", "4c", 0.25, 0.25, 0.25], ["Ir", "4d", 0.75, 0.75, 0.75]]}}, "notes_on_the_results": {"notes": ["The formation energy is relative to ω-Zr (lower in r²SCAN than its usual form), antiferromagnetic δ-Mn (lower in r²SCAN than its usual form), fcc Rh and fcc Ir.", "Its electrons could fill whole bands, but these overlap the next by at least 1.53 eV."]}, "run_times": {"relaxation_and_ground_state": ["The learned potential PET-OMat, first guess at the structure, which DFT may not use (4 atoms): 7 s on 4 vCPUs (AMD EPYC).", "r²SCAN single point, 8 runs (spin-polarised): from 6 s (4 atoms, 5×5×5 k-mesh) to 46 s (8 atoms, 720 k-points) on 4 vCPUs, summing to 2.2 min.", "r²SCAN single point, 2 runs (16 atoms, spin-polarised, light settings): 15 s (256 k-points) and 16 s (216 k-points) on 16 vCPUs (AMD EPYC).", "r²SCAN relaxation (4 atoms, 9×9×9 k-mesh, spin-polarised, 4 steps): 12 s on 4 vCPUs (AMD EPYC).", "r²SCAN relaxation (4 atoms, 15×15×15 k-mesh, spin-polarised, 4 steps): 12 s on 16 vCPUs (AMD EPYC).", "r²SCAN single point with band energies (4 atoms, 15×15×15 k-mesh, bands at 132 k-points, spin-polarised): 29 s on 4 vCPUs (Intel Xeon).", "r²SCAN single point with density of states (4 atoms, 13×13×13 k-mesh, spin-polarised): 20 s on 4 vCPUs (Intel Xeon).", "r²SCAN+SOC single point with density of states (4 atoms, 13×13×13 k-mesh): 37 s on 16 vCPUs (AMD EPYC).", "Together these used 35 vCPU-minutes."]}}